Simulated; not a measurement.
{"formula": "Zn2AuTe3", "space_group": "Cc", "property": "orbital make-up of the electronic states", "method": {"name": "r²SCAN+rVV10, with Löwdin's projections of the states", "program": "our DFT code", "known_error": "In our tests on 61 crystals, our DFT code and VASP agreed within 0.05 eV on a centre and 1 point on a share nine times in ten, but another choice of orbitals often changes a share by 10 to 60% of itself, and typically moves a centre by 0.1 eV, or by 0.3 for an early metal's d and 0.7 for a metal's p."}, "notes": ["Our DFT code projects the states on free atoms' orbitals, made orthogonal by Löwdin's method, and our own script averages over energy, so counts and shares are approximate.", "A shell's centre is the mean energy of the middle 80% of its filled states, over all its element's atoms, and its marks are the means around their 10% and 90% points. Its count includes its share of the bonds, so a formally empty shell has one too.", "In our tests against measurement (in arXiv:1505.05245 and arXiv:2007.11150), r²SCAN put the d states of Zn and Cd 1.6 to 3.2 eV too high.", "Energies are from the Fermi level, and states are counted down to −12 eV, or −17 for Zn 3d, Te 5s and Te 5p. A shell may have gaps between its marks, so its centre is a mean and needn't be a level. Weight in a distant band can pull a mark far out, and the centre too.", "Densities of states are of both spins, and are converged to about 5%, except beside narrow peaks and in dips. Those at the Fermi level are averaged over about 0.1 eV, so beside a steep edge they take in its tail.", "The rest of the states lies in shells that aren't named, such as most elements' outer s, or in no orbital, as between the atoms. Most metals' empty p shells aren't projected on, so their neighbours' counts and shares take in part of that weight.", "These states are calculated without spin–orbit coupling, which would split Au 5d and Te 5p."], "structure": {"cell": {"a": 7.51, "b": 13.023, "c": 7.396, "beta": 109.15}, "sites": [["Zn", "4a", 0, 0.0828, 0], ["Zn", "4a", 0.0014, 0.248, 0.5008], ["Au", "4a", 0.4974, 0.0817, 0.5021], ["Te", "4a", 0.3693, 0.0877, 0.1187], ["Te", "4a", 0.371, 0.2538, 0.6244], ["Te", "4a", 0.3795, 0.4175, 0.1252]], "relaxed_in": "r²SCAN+rVV10", "starting_structure": "a calculated one from the Alexandria database"}, "values": {"filled_shells": {"Zn 3d": {"electrons_per_atom": 10.0, "centre_eV": -7.02, "lower_mark_eV": -7.1, "upper_mark_eV": -6.8}, "Au 5d": {"electrons_per_atom": 9.7, "centre_eV": -3.95, "lower_mark_eV": -5.1, "upper_mark_eV": -1.6}, "Te 5s": {"electrons_per_atom": 1.9, "centre_eV": -11.36, "lower_mark_eV": -11.9, "upper_mark_eV": -7.4}, "Te 5p": {"electrons_per_atom": 4.8, "centre_eV": -2.7, "lower_mark_eV": -5.4, "upper_mark_eV": -0.6}}, "states_at_the_fermi_level_per_eV_per_atom": 0.39, "mean_states_per_eV_per_atom_in_ranges_from_the_fermi_level": {"−1.5 to 0 eV": 0.62, "−0.3 to 0 eV": 0.47, "0 to 0.3 eV": 0.35, "0 to 1.5 eV": 0.11}, "shares_at_the_fermi_level_percent": {"Te 5p": 75, "Au 5d": 16, "Zn 3d": 1, "Te 5s": 1, "the rest": 6}, "states_at_the_fermi_level_per_eV_per_atom_of_its_element": {"Zn 3d": 0.017, "Au 5d": 0.38, "Te 5s": 0.007, "Te 5p": 0.58}}, "ground_state": {"method": "r²SCAN+rVV10", "program": "our DFT code", "energy_above_hull_meV_per_atom": 99, "magnetic_order": "none"}, "notes_on_the_results": {"notes": ["Within 1.5 eV of the Fermi level the density of states, per eV and atom and averaged over about 0.1 eV, is highest (0.71) at −1.10 eV. It stays above half of that from −2.88 to +0.18 eV, which reaches beyond those 1.5 eV. Within 1.5 eV of the Fermi level it is lowest (0.000) at +1.30 eV."]}, "run_times": {"this_property": ["Our DFT code, r²SCAN+rVV10 single point with density of states (12 atoms, 180 k-points, 1,210-point k-mesh for the density of states): 3.6 min on 16 vCPUs (AMD EPYC)."]}}